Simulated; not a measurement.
{"formula": "CeEuCuTeSe2", "space_group": "Cmcm", "property": "Mössbauer parameters", "of": {"nucleus": "151Eu"}, "method": {"name": "r²SCAN+rVV10", "program": "dft", "known_error": "In our tests its isomer shifts missed 26 measured ones by 1.3 mm/s on average, of a range of 14."}, "notes": ["The parameters are for atoms at rest. Velocities are for the γ ray of 21.54 keV. The coupling is eQVzz, for the ground level's tabulated quadrupole moment Q of +903 mb (Stone, IAEA, INDC(NDS)-0833, 2021).", "The isomer shift is against EuF₃, from the density at the nucleus by a straight line that is fitted to the measured shifts of 26 sites. It spreads the shifts of Eu(II) about half as widely again as they are measured. For Eu(III) it has held only in oxides and a fluoride. Beside Cl and Br, r²SCAN left that ion partly divalent, and its shift 4 mm/s too low. We haven't compared this nucleus's calculated couplings with measured ones.", "Spin–orbit coupling is left out, which can move the gradients at and beside Ce, Eu and Te. In our tests it moved some heavy elements' by next to nothing, and Bi's in Bi₂Se₃ by over half.", "The gradients are those of the magnetic state, whose order, uneven filling of the orbitals or slight distortion can give a site a gradient or an asymmetry that the structure's symmetry forbids.", "The remaining notes are on the crystal's structure and ground state.", "r²SCAN leaves the 4f electron of trivalent Ce at the Fermi level, which can make an insulator a metal. A partly filled 4f shell has several states in r²SCAN, and a calculation can end in one that is up to 0.1 eV per atom above the lowest. r²SCAN can make the volume of a compound of divalent Eu 5% too small.", "r²SCAN puts europium's filled 4f states too high, so the real gap may be much wider than r²SCAN's. The ground state leaves out spin–orbit coupling, which may narrow or close its gap.", "r²SCAN+rVV10 can choose the wrong magnetic order, or give one to a crystal that really has none."], "caution": "The crystal's structure or ground state is in some doubt; see the notes after the results.", "values": {"sites": {"Eu": {"isomer_shift_mm_per_s": -12.4, "quadrupole_coupling_mm_per_s": -10.05, "Vzz_1e21_V_per_m2": -8.0, "asymmetry": 0.02, "Vzz_axis": "along a"}}}, "structure": {"cell": {"a": 4.187, "b": 13.638, "c": 11.587}, "sites": [["Ce", "4a", 0, 0, 0], ["Eu", "4c", 0, 0.2243, 0.25], ["Cu", "4c", 0, 0.5256, 0.25], ["Te", "4c", 0, 0.9082, 0.25], ["Se", "8f", 0, 0.3632, 0.5834]], "relaxed_in": "r²SCAN+rVV10", "starting_structure": "a calculated one from the Open Quantum Materials Database"}, "ground_state": {"method": "r²SCAN+rVV10", "program": "dft", "energy_above_hull_meV_per_atom": 54, "magnetic_order": "ferromagnetic"}, "notes_on_the_results": {"notes": ["No hyperfine field is given, since in our tests at Eu and Gd its contact part was 3 to 8 times the whole measured field.", "The remaining notes are on the crystal's structure and ground state.", "A further run with spin–orbit coupling ended with markedly other moments than the ground state's, which may or may not be the coupling's doing."]}, "run_times": {"this_property": ["r²SCAN+rVV10 single point with electric field gradients (12 atoms, 144 k-points, spin-polarised): 4.0 min on 16 vCPUs (Intel Xeon)."]}}